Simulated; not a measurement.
{"formula": "Sr2ScTaO6", "space_group": "Fm-3m", "property": "relaxed structure and formation energy", "method": {"name": "r²SCAN", "program": "dft", "known_error": "On oxides and halides in our tests, it missed measured formation enthalpies by 0.07 eV per atom and volumes by 1% on average. Its competing phases and elements may have used any of our builds. Put on one zero, their energies agreed within 0.13 meV per atom in nine of ten, but about one magnetic run in fifty ended in another state."}, "notes": ["A learned potential took the relaxation's first steps, and DFT finished it. No distortion of lower symmetry was looked for, except any that an order of spins or orbitals brings, so the crystal may be unstable against one.", "The values with spin–orbit coupling rest on a further run, with no atom moved. All the others leave it out.", "The hull is built from a list of measured and predicted phases of these elements, in the same method. Most of those were relaxed by a learned potential and then loosely by DFT, which in a few left the potential's cell as it was.", "In our tests the cohesive energies of 22 transition metals missed by 0.4 eV per atom on average, and a compound carries its elements' errors in proportion.", "The formation energy is relative to fcc Sr (ferromagnetic in r²SCAN, unlike the real metal; the moments lower that metal by about 8 meV per Sr atom), hcp Sc (ferromagnetic in r²SCAN, unlike the real metal; the moments lower that metal by about 40 meV per Sc atom), bcc Ta and O₂ molecules.", "In a wide-gap oxide of Ti, V, Nb, Ta, Mo or W, the gap in r²SCAN is typically 0 to 15% below the measured edge of absorption, by our tests."], "values": {"formation_energy_eV_per_atom": -3.482, "energy_above_hull_meV_per_atom": 20, "cohesive_energy_eV_per_atom": 6.74, "band_gap_eV": 3.73, "gap_is_direct": true, "least_direct_gap_eV": 3.73, "density_g_per_cm3": 6.23, "volume_Å3_per_atom": 13.25, "magnetic_order": "none", "formation_energy_with_spin_orbit_eV_per_atom": -3.481, "band_gap_with_spin_orbit_eV": 3.65, "least_direct_gap_with_spin_orbit_eV": 3.65, "dimensions_of_bonding": 3, "is_polar": false, "nearest_neighbours_Å": {"Ta–O": 1.98, "Sc–O": 2.07, "Sr–O": 2.86}, "neighbours": {"Sr": "12 O at 2.86 Å [SrO₁₂ cuboctahedron]", "Sc": "6 O at 2.07 Å [ScO₆ octahedron]", "Ta": "6 O at 1.98 Å [TaO₆ octahedron]", "O": "1 Ta at 1.98 Å, 1 Sc at 2.07 Å (Ta–O–Sc 180°) and 4 Sr at 2.86 Å"}, "shortest_distances_of_other_pairs_Å": {"Sr–Sc": 3.5, "Sr–Ta": 3.5}, "lowest_mixture_of_other_formulas": [{"formula": "Sr5Ta4O15", "space_group": "P-3c1", "share_of_atoms": 0.4, "formation_energy_eV_per_atom": -3.329, "structure_is_from": "the Materials Project"}, {"formula": "SrSc2O4", "space_group": "Pnma", "share_of_atoms": 0.35, "formation_energy_eV_per_atom": -3.647, "structure_is_from": "the Materials Project"}, {"formula": "Sr4Ta2O9", "space_group": "P2_1/c", "share_of_atoms": 0.25, "formation_energy_eV_per_atom": -3.276, "structure_is_from": "Alexandria"}], "energy_above_that_mixture_meV_per_atom": -55}, "structure": {"cell": {"a": 8.093}, "sites": [["Sr", "8c", 0.25, 0.25, 0.25], ["Sc", "4a", 0, 0, 0], ["Ta", "4b", 0.5, 0.5, 0.5], ["O", "24e", 0.2558, 0, 0]], "relaxed_in": "r²SCAN", "before_relaxation": {"source": "a guess, made by putting other elements into a known structure and scaling its cell", "space_group": "Fm-3m", "cell": {"a": 8.172}, "sites": [["Sr", "8c", 0.25, 0.25, 0.25], ["Sc", "4a", 0, 0, 0], ["Ta", "4b", 0.5, 0.5, 0.5], ["O", "24e", 0.2574, 0, 0]]}}, "notes_on_the_results": {"notes": ["Through its 12 O, Sr shares faces with 6 Sr, 4 Sc and 4 Ta, and corners with 12 Sr. Through its 6 O, Sc shares faces with 8 Sr, and corners with 6 Ta. Through its 6 O, Ta shares faces with 8 Sr, and corners with 6 Sc.", "The crystal lies 20 meV per atom above another structure of this formula, one from the Materials Project in space group P2_1/c. That structure has a formation energy of −3.503 eV per atom and 13.1 Å³ per atom, and is listed with 20 atoms in its primitive cell. On its own mesh of k-points, that structure's gap is 4.0 eV in r²SCAN.", "No moments survive from a start with parallel spins.", "The band gap is direct, at Γ."]}, "run_times": {"relaxation_and_ground_state": ["The learned potential PET-MAD, first guess at the structure, which DFT may not use (10 atoms): 10 s on 4 vCPUs (AMD EPYC).", "r²SCAN single point, 3 runs (10 atoms): from 5 s (4×4×4 k-mesh) to 7 s (7×7×7 k-mesh) on 4 vCPUs (AMD EPYC), summing to 19 s.", "r²SCAN relaxation (10 atoms, 4×4×4 k-mesh, 4 steps): 8 s on 4 vCPUs (AMD EPYC).", "r²SCAN single point with band energies, 2 runs (10 atoms, 4×4×4 k-mesh): 5 s (bands at 2 k-points) and 9 s (bands at 32 k-points) on 4 vCPUs (AMD EPYC).", "r²SCAN+SOC single point with band energies (10 atoms, 4×4×4 k-mesh, bands at 6 k-points): 9 s on 4 vCPUs (AMD EPYC).", "Together these used 4.0 vCPU-minutes."]}}